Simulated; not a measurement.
{"step": "CH3CH2CH3* → CH3CH2CH2* + H*", "face": "ScSi(010)", "about": "Part of a network of reactions for the thermal atomic layer deposition of ScSi on itself. The slab was cut from the crystal at rev-vdW-DF2's lattice (a = 3.975, b = 9.870, c = 3.658 Å), and is 7.6 Å thick, with its lowest 50% of atoms held and Sc and Si outermost. In rev-vdW-DF2 it had the lowest surface energy of 26 endings of 9 low-index faces that aren't polar, each in its smallest cell, at chemical potentials midway between those of the film's equilibria with its two neighbouring solids. In rev-vdW-DF2's tests of this slab with Cl, CO and an adatom, a finer k-mesh than the energies' moved an energy of adsorption by up to 0.01 eV (0.6%), a wider cell (where the site was the same) by 0.007 eV (0.3%), and more held layers by 0.02 eV (1.1%), where the percentages are of those energies' mean size. Its low work function can bring the program's warning of density in the vacuum, but 7.5 Å more vacuum moved the energies of HN(CH₃)₂, CH₃ and Br by at most 0.001 eV (0.1% of their binding).", "method": "Plane-wave PAW DFT in our DFT code. rev-vdW-DF2 made the structures and vibrations, from starts that learned potentials proposed, and r²SCAN+rVV10, optB88-vdW and RPBE are single points on those structures. optB88-vdW is close kin to rev-vdW-DF2, so their agreement shows little, and RPBE has no dispersion, so it binds large fragments too weakly. A star marks what is adsorbed. Each fragment is alone in its cell on a clean face, where a film that grows is crowded and rough. Energies are electronic, with no zero-point energy unless they say so. The slab is Sc32Si32, with its lowest 32 atoms held, in a cell of 1.16 nm² by 25 Å, with a dipole correction. Its k-mesh is 2×2 shifted for structures and 3×3 for energies, which are extrapolated from a Gaussian smearing of 0.2 eV. Each energy had a search for lower electronic states. rev-vdW-DF2's also tested for a magnet, and the other methods have spin only where it found one. Wavenumbers are with the slab held still, so by the reduced mass the stretch of a bond to one of its atoms is too low, by up to about half where that atom is much the lighter. Reactants and products are each at their lowest found, and apart, from runs that aren't among those timed here. Free molecules and solids were relaxed in rev-vdW-DF2 too, in cells and meshes of their own, and each method has one cutoff for them and the slab. Atoms count as bonded within 1.22 times the sum of their covalent radii plus 0.1 Å, and hollows of different stacking aren't told apart.", "search": "The learned potential PET-MAD began 18 scans and 40 guesses with the bonds half made, and refined the lowest, which it also tried at 24 other places. Another learned potential climbed from 32 copies of the lowest tops. DFT tried 3 of the lowest paths, and a lower one may exist. Moves between sites and conformers are taken to be faster than the step. One calculator jumped between all these structures, which is the likely cause of any warning on its trajectory's energy.", "known_errors": ["Against 15 barriers of small molecules on Ru, Rh, Ir and NiAl, derived from measurements (three are those of functionals that match molecular beams, one of them RPBE), the mean absolute error was 0.41 eV (46% of the mean size) in rev-vdW-DF2, 0.50 (55%) in r²SCAN+rVV10, 0.35 (39%) in optB88-vdW and 0.16 (18%) in RPBE. On average rev-vdW-DF2 put the 7 from the gas 0.56 eV (77%) too low, the 5 splittings on the surface 0.29 eV (31%) too low and the 3 recombinations 0.28 eV (22%) too high. In rev-vdW-DF2, 29 differences between them of over 0.2 eV (0.87 on average) were 58% off, and 86% had the right sign. So rev-vdW-DF2 missed our pass mark (0.2 eV and 25%, with differences under 50% off and 85% right in sign). RPBE met it. Trends between faces are barely tested. No measured case had a halogen, a precursor or a large ligand, or was on Mo or a silicide.", "A random 162 steps were searched again on PET-MAD alone, about three times as hard and from another seed. In rev-vdW-DF2 its top was over 0.1 eV lower (about 14% of a typical barrier) in 24, and that much higher in 11. Only 10 of the lower ones were converged saddles that lead to the products, and those were at most 0.5 eV lower.", "As a test of the program alone, VASP made r²SCAN+rVV10 single points on the same structures for 1099 steps of smaller fragments without spin. Its barriers differed from our DFT code's by a mean 0.004 eV (0.6% of their mean size), and by at most 0.03."], "outcome": "The top is a saddle that was converged on DFT's forces, with a negative curvature along its mode. DFT relaxations from its two sides gave the structures before and after it. Those could stop at 0.05 eV/Å, so either may be a shelf and no true minimum.", "top_above_the_reactants_eV": {"rev-vdW-DF2": 1.19, "r²SCAN+rVV10": 1.27, "optB88-vdW": 1.21, "RPBE": 1.37, "range": "0.18 eV, 14% of their mean size (0.08 eV without RPBE)"}, "top_above_the_free_molecule_eV": {"rev-vdW-DF2": 0.68, "r²SCAN+rVV10": 0.7, "optB88-vdW": 0.64, "RPBE": 1.51, "range": "0.87 eV, 99% of their mean size (0.06 eV without RPBE)", "signs": "agree"}, "reaction_energy_eV": {"rev-vdW-DF2": -0.02, "r²SCAN+rVV10": -0.02, "optB88-vdW": -0.05, "RPBE": 0.07, "range": "0.12 eV, of values near zero (0.03 eV without RPBE)", "signs": "differ, but only by RPBE's"}, "rates": {"about": "By transition-state theory, at kT/h over the highest in free energy of the top and the two sides, with no tunnelling, diffusion or count of equivalent paths. Where two fragments meet, a constant is per site, and is to be multiplied by both coverages. The adsorbate's atoms vibrate harmonically on a rigid slab, with imaginary modes and those under 50 cm⁻¹ raised to that, which understates the entropy of what is loosely bound.", "°C": [200, 300, 400], "forward": {"rev-vdW-DF2_zero_point_change_to_the_top_eV": -0.22, "rev-vdW-DF2_prefactor_over_the_top_at_300_°C_per_s": "2.3e+12", "log10_rate_constant_per_s": {"rev-vdW-DF2": [2.0, 3.9, 5.2], "r²SCAN+rVV10": [1.2, 3.2, 4.6], "optB88-vdW": [1.8, 3.7, 5.0], "RPBE": [0.1, 2.3, 3.9], "range": [1.9, 1.6, 1.3], "range_without_RPBE": [0.8, 0.7, 0.6]}}, "backward": {"rev-vdW-DF2_zero_point_change_to_the_top_eV": -0.03, "rev-vdW-DF2_prefactor_over_the_top_at_300_°C_per_s": "1.1e+13", "log10_rate_constant_per_s": {"rev-vdW-DF2": [0.4, 2.7, 4.3], "r²SCAN+rVV10": [-0.4, 2.0, 3.7], "optB88-vdW": [-0.1, 2.2, 3.9], "RPBE": [-0.5, 1.9, 3.6], "range": [0.9, 0.8, 0.7], "range_without_RPBE": [0.8, 0.7, 0.6]}}, "from_the_gas": {"about": "Of an ideal gas that is trapped at every collision, and then either leaves or takes this step, on 15 sites a nm².", "collisions_per_site_and_s_at_10_Pa": [12000.0, 11000.0, 10000.0], "log10_chance_per_collision": {"rev-vdW-DF2": [-9.3, -8.2, -7.4], "r²SCAN+rVV10": [-9.5, -8.4, -7.5], "optB88-vdW": [-8.9, -7.9, -7.1], "RPBE": [-18.1, -15.5, -13.6], "range": [9.2, 7.6, 6.5], "range_without_RPBE": [0.6, 0.5, 0.4]}}}, "in_rev-vdW-DF2": {"apart": {"CH3CH2CH3*": "no bond to the slab", "CH3CH2CH2*": "C to 2 Sc; C to 1 Sc; H to 1 Sc (×2)", "H*": "H to 2 Sc"}, "along_the_path": {"before": {"eV_against_the_top_on_the_structures_mesh": -1.18, "parting_C8–H9_Å": 1.11, "bonded": "no bond to the slab"}, "top": {"eV_against_the_top_on_the_structures_mesh": 0.0, "parting_C8–H9_Å": 1.73, "bonded": "H to 1 Sc (×2); C to 1 Sc"}, "after": {"eV_against_the_top_on_the_structures_mesh": -0.46, "parting_C8–H9_Å": 2.85, "bonded": "C to 1 Sc (×2); H to 1 Sc; H to 2 Sc"}}, "at_the_top": {"bonds_to_the_slab_Å": {"H3–Sc(s)": [2.27], "C8–Sc(s)": [2.3], "H9–Sc(s)": [1.95]}, "own_bonds_Å": {"C1–C5": 1.54, "C5–C8": 1.52}, "bader_charge_e": -0.73, "bader_charges_e": {"C1": -0.03, "C5": 0.08, "C8": -0.31}, "work_function_eV": {"clean": 2.93, "with_it": 2.86}, "d_band_centre_of_the_bonded_atoms_when_clean_eV": 1.38, "largest_move_of_a_slab_atom_Å": 0.14, "wavenumbers_cm-1": "1005i 70 82 108 149 221 280 327 365 433 667 790 867 925 974 1051 1091 1184 1257 1303 1311 1325 1368 1421 1432 1504 2716 2779 2882 2891 2917 2946 2994", "structure_Å": "C1 0.00 0.00 2.76; H2 0.49 0.58 3.56; H3 -0.29 0.74 1.98; H4 0.74 -0.74 2.39; C5 -1.27 -0.71 3.25; H6 -2.08 0.05 3.35; H7 -1.09 -1.08 4.28; C8 -1.74 -1.83 2.34; H9 -2.47 -0.88 1.09; H10 -0.94 -2.61 2.29; H11 -2.65 -2.32 2.74; Sc(s) 0.78 0.25 0.04; Sc(s) -1.73 -2.40 0.12"}}, "notes": ["In RPBE the reactant lies above the free molecule at this structure, so that method's rates here mean little.", "No barrier was sought between the gas and its adsorbed state."], "run_times": ["a search for a fragment's poses with the learned potential PET-MAD (75 atoms): 743 s on 16 vCPUs (Intel Xeon).", "a search for a step's saddles with the learned potential PET-MAD (75 atoms): 1,074 s on 16 vCPUs (Intel Xeon).", "rev-vdW-DF2 search for a saddle and its ends in our DFT code, with the learned potential PET-MAD choosing the steps (75 atoms): 682 s on 16 vCPUs (Intel Xeon).", "rev-vdW-DF2 relaxation of a slab in our DFT code (64 atoms): 66 s on 16 vCPUs (Intel Xeon).", "rev-vdW-DF2 single point on a slab in our DFT code, with a search for lower electronic states, 3 runs (64 to 75 atoms): 26 to 242 s each on 16 vCPUs (AMD EPYC, Intel Xeon).", "r²SCAN+rVV10 single point on a slab in our DFT code, with a search for lower electronic states, 2 runs (64 to 75 atoms): 99 to 114 s each on 16 vCPUs (AMD EPYC).", "optB88-vdW single point on a slab in our DFT code, with a search for lower electronic states, 2 runs (64 to 75 atoms): 34 to 64 s each on 16 vCPUs (AMD EPYC).", "RPBE single point on a slab in our DFT code, with a search for lower electronic states, 2 runs (64 to 75 atoms): 33 to 48 s each on 16 vCPUs (AMD EPYC, Intel Xeon).", "searches for saddles and their ends with a learned potential, and not DFT (75 atoms): 17 s on one shared H100.", "rev-vdW-DF2 force constants of an adsorbate by finite differences in our DFT code, 2 runs (75 atoms): 686 to 1,555 s each on 16 vCPUs (Intel Xeon)."]}